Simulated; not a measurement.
{"formula": "YGe", "space_group": "Cmcm", "property": "core-level shift in X-ray photoemission", "of": {"line": "Ge 3d", "reference": "germanium, in space group 227"}, "method": {"name": "r²SCAN without spin–orbit coupling, with a core electron lifted to the Fermi level on one atom in a supercell of 48 atoms, and the valence electrons relaxed (ΔSCF). Our own script subtracts the reference crystal's result", "program": "VASP 6.6.1, with our DFT code and pydefect 0.10.1 for a charged supercell's images", "known_error": "In our tests on 43 lines of metals it missed the measured shifts by 0.3 eV on average, and Pd's and Pt's in intermetallics were about 0.6 too high."}, "notes": ["The reference is counted from its valence band's top, so the shift is higher than it would be from its Fermi level, by up to its gap. The reference's hole is corrected for its periodic images, and that is subtracted with it.", "A positive shift is a higher binding energy than the reference's. The initial-state part is from the level's depth in the ground state, and the screening part is positive where the hole is screened less well than in the reference. Satellites, vibrations and surfaces are left out.", "The level's depth is from the crystal's own cell, and the screening part from two runs of the supercell with the same settings, with the hole and without. There the hole's atom is a species of its own, and the others may have softer PAW files.", "The reference was calculated at its measured structure."], "values": {"binding_energy_from_the_fermi_level_eV": 28.63, "binding_energy_shift_eV": -0.73, "initial_state_part_eV": -0.41, "screening_part_eV": -0.31, "counted_from": "the Fermi level", "reference_counted_from": "the valence band's top"}, "structure": {"cell": {"a": 4.286, "b": 10.729, "c": 3.955}, "sites": [["Y", "4c", 0, 0.1384, 0.25], ["Ge", "4c", 0, 0.4152, 0.25]], "relaxed_in": "r²SCAN", "starting_structure": "a calculated one from the Materials Project"}, "ground_state": {"method": "r²SCAN", "program": "our DFT code", "energy_above_hull_meV_per_atom": 0, "magnetic_order": "none"}, "run_times": {"this_property": ["Our DFT code, r²SCAN DFPT permittivity and Born charges with their ground state (2 atoms, 9×9×9 k-mesh, 9×9×9 k-mesh for the density and further k-points of its own for the field's response): 6 s on 4 vCPUs (AMD EPYC).", "pydefect, image-charge correction: 3 s on 4 vCPUs (AMD EPYC).", "Its runs, timed or not, include those on its reference."]}}